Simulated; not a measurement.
{"formula": "Ga5Sn", "space_group": "Immm", "property": "orbital make-up of the electronic states", "method": {"name": "r²SCAN, with Löwdin's projections of the states", "program": "our DFT code", "known_error": "In our tests on 61 crystals, our DFT code and VASP agreed within 0.05 eV on a centre and 1 point on a share nine times in ten, but another choice of orbitals often changes a share by 10 to 60% of itself, and typically moves a centre by 0.1 eV, or by 0.3 for an early metal's d and 0.7 for a metal's p."}, "notes": ["Our DFT code projects the states on free atoms' orbitals, made orthogonal by Löwdin's method, and our own script averages over energy, so counts and shares are approximate.", "A shell's centre is the mean energy of the middle 80% of its filled states, over all its element's atoms, and its marks are the means around their 10% and 90% points. Its count includes its share of the bonds, so a formally empty shell has one too.", "Energies are from the Fermi level, and states are counted down to −17 eV. A shell may have gaps between its marks, so its centre is a mean and needn't be a level. Weight in a distant band can pull a mark far out, and the centre too.", "Densities of states are of both spins, and are converged to about 5%, except beside narrow peaks and in dips. Those at the Fermi level are averaged over about 0.1 eV, so beside a steep edge they take in its tail.", "The rest of the states lies in shells that aren't named, such as most elements' outer s, or in no orbital, as between the atoms.", "These states are calculated without spin–orbit coupling, which would split Sn 5p.", "The remaining notes are on the crystal's structure and ground state.", "r²SCAN puts grey tin, the reference for Sn, about 0.1 eV per atom too far below white tin, the metal (against the real difference in Mehl et al., arXiv:2010.07168). So a metal's formation energy can be about 0.1 eV too high for each Sn atom, as our fit to measured intermetallics also finds, with a wide scatter. That changes its energy above the hull only where elemental Sn is a competing phase."], "caution": "The crystal's structure or ground state is in some doubt; see the notes after the results.", "structure": {"cell": {"a": 4.625, "b": 5.538, "c": 9.405}, "sites": [["Ga", "2a", 0, 0, 0], ["Ga", "4i", 0, 0, 0.3039], ["Ga", "4j", 0.5, 0, 0.1536], ["Sn", "2d", 0.5, 0, 0.5]], "relaxed_in": "r²SCAN", "starting_structure": "a calculated one from the Alexandria database"}, "values": {"filled_shells": {"Ga 4s": {"electrons_per_atom": 1.2, "centre_eV": -5.69, "lower_mark_eV": -9.9, "upper_mark_eV": -1.5}, "Ga 4p": {"electrons_per_atom": 1.9, "centre_eV": -3.93, "lower_mark_eV": -9.1, "upper_mark_eV": -0.6}, "Sn 5s": {"electrons_per_atom": 1.4, "centre_eV": -6.61, "lower_mark_eV": -10.2, "upper_mark_eV": -1.9}, "Sn 5p": {"electrons_per_atom": 2.2, "centre_eV": -3.31, "lower_mark_eV": -8.2, "upper_mark_eV": -0.5}}, "states_at_the_fermi_level_per_eV_per_atom": 0.46, "mean_states_per_eV_per_atom_in_ranges_from_the_fermi_level": {"−1.5 to 0 eV": 0.42, "−0.3 to 0 eV": 0.43, "0 to 0.3 eV": 0.45, "0 to 1.5 eV": 0.43}, "shares_at_the_fermi_level_percent": {"Ga 4p": 64, "Sn 5p": 18, "Ga 4s": 14, "Sn 5s": 2, "the rest": 2}, "states_at_the_fermi_level_per_eV_per_atom_of_its_element": {"Ga 4s": 0.079, "Ga 4p": 0.35, "Sn 5s": 0.061, "Sn 5p": 0.5}}, "ground_state": {"method": "r²SCAN", "program": "our DFT code", "energy_above_hull_meV_per_atom": 139, "magnetic_order": "none"}, "notes_on_the_results": {"notes": ["Within 1.5 eV of the Fermi level the density of states, per eV and atom and averaged over about 0.1 eV, is highest (0.48) at +0.80 eV. Within 1.5 eV of the Fermi level it is lowest (0.37) at the upper end of that range.", "The remaining notes are on the crystal's structure and ground state.", "The crystal's relaxation began in space group C2/m with 6 atoms in the primitive cell, and ended within 0.03 Å of the higher symmetry of space group Immm.", "Started from a learned potential's guess instead, DFT relaxes the crystal into another form, with space group C2/m and 20.32 Å³ per atom, which is 11 meV per atom lower, and which the energy above the hull doesn't count."]}, "run_times": {"this_property": ["Our DFT code, r²SCAN single point with density of states (6 atoms, 9×9×9 k-mesh, 16×16×16 k-mesh for the density of states): 18 s on 16 vCPUs (AMD EPYC)."]}}